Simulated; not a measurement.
{"formula": "NiAl3", "space_group": "Pnma", "property": "Raman spectrum", "method": {"name": "harmonic modes at Γ, from force constants by perturbation theory in r²SCAN", "program": "The DFT code, with our own scripts for the modes and their symmetries", "known_error": "In our tests on 8 metals, half of 23 measured Raman lines were met within 2.1%, but three were 13 to 15% off."}, "notes": ["The lines' areas aren't calculated.", "The k-points can move a metal's low modes far: in our tests a denser mesh raised one by half in one metal, and made a large imaginary one real in another."], "caution": "Some of these results are doubtful; see the notes after them.", "structure": {"cell": {"a": 6.587, "b": 7.305, "c": 4.761}, "sites": [["Ni", "4c", 0.1296, 0.25, 0.0558], ["Al", "4c", 0.4902, 0.25, 0.916], ["Al", "8d", 0.1707, 0.5568, 0.8657]], "relaxed_in": "r²SCAN", "starting_structure": "a calculated one from the Materials Project"}, "values": {"lines_allowed_by_symmetry": 24, "strongest_line_cm-1": null, "strongest_line_percent_of_area": null, "strongest_line_efficiency_1e-9_per_cm_per_sr": null, "total_efficiency_1e-9_per_cm_per_sr": null, "lines": [{"frequency_cm-1": 115, "symmetry": "B3g", "kinetic_energy_and_motion": "Al 96%"}, {"frequency_cm-1": 136, "symmetry": "Ag", "kinetic_energy_and_motion": "Al 60%, Ni 40%"}, {"frequency_cm-1": 137, "symmetry": "B1g", "kinetic_energy_and_motion": "Al 100%"}, {"frequency_cm-1": 158, "symmetry": "Ag", "kinetic_energy_and_motion": "Ni 60%, Al 40%"}, {"frequency_cm-1": 162, "symmetry": "B2g", "kinetic_energy_and_motion": "Ni 83%, Al 17%"}, {"frequency_cm-1": 178, "symmetry": "B2g", "kinetic_energy_and_motion": "Al 77%, Ni 23%"}, {"frequency_cm-1": 181, "symmetry": "Ag", "kinetic_energy_and_motion": "Ni 57%, Al 43%"}, {"frequency_cm-1": 202, "symmetry": "B3g", "kinetic_energy_and_motion": "Ni 68%, Al 32%"}, {"frequency_cm-1": 206, "symmetry": "B1g", "kinetic_energy_and_motion": "Al 92%"}, {"frequency_cm-1": 221, "symmetry": "Ag", "kinetic_energy_and_motion": "Al 93%"}, {"frequency_cm-1": 224, "symmetry": "B2g", "kinetic_energy_and_motion": "Al 55%, Ni 45%"}, {"frequency_cm-1": 238, "symmetry": "B1g", "kinetic_energy_and_motion": "Ni 89%"}, {"frequency_cm-1": 246, "symmetry": "B3g", "kinetic_energy_and_motion": "Al 89%"}, {"frequency_cm-1": 273, "symmetry": "B2g", "kinetic_energy_and_motion": "Al 80%, Ni 20%"}, {"frequency_cm-1": 282, "symmetry": "B1g", "kinetic_energy_and_motion": "Al 98%"}, {"frequency_cm-1": 289, "symmetry": "B3g", "kinetic_energy_and_motion": "Al 94%"}, {"frequency_cm-1": 293, "symmetry": "B2g", "kinetic_energy_and_motion": "Al 87%"}, {"frequency_cm-1": 313, "symmetry": "Ag", "kinetic_energy_and_motion": "Al 84%, Ni 16%"}, {"frequency_cm-1": 320, "symmetry": "Ag", "kinetic_energy_and_motion": "Al 93%"}, {"frequency_cm-1": 333, "symmetry": "B2g", "kinetic_energy_and_motion": "Al 87%"}, {"frequency_cm-1": 337, "symmetry": "B1g", "kinetic_energy_and_motion": "Al 100%"}, {"frequency_cm-1": 386, "symmetry": "Ag", "kinetic_energy_and_motion": "Al 88%"}, {"frequency_cm-1": 398, "symmetry": "B3g", "kinetic_energy_and_motion": "Al 89%"}, {"frequency_cm-1": 420, "symmetry": "B2g", "kinetic_energy_and_motion": "Al 97%"}], "optical_modes_by_where_symmetry_allows_them": {"Raman": "7Ag + 5B1g + 7B2g + 5B3g", "infrared": "6B1u + 4B2u + 6B3u", "neither Raman nor infrared": "5Au"}}, "ground_state": {"method": "r²SCAN", "program": "dft", "energy_above_hull_meV_per_atom": 0, "magnetic_order": "none"}, "notes_on_the_results": {"notes": ["In r²SCAN the crystal has no gap, so any laser would be in resonance.", "A separate calculation of its harmonic spectrum, by frozen waves, found no imaginary mode at its own wavevectors."]}, "run_times": {"this_property": ["r²SCAN DFPT Γ-point phonons with their ground state (16 atoms, 400 k-points): 14 min on 16 vCPUs (AMD EPYC)."]}}